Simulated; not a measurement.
{"material": "amorphous Ti₀.₆Ta₀.₄O₁.₈₉N₀.₂₁ on GaN", "family": "amorphous insulators on GaN and silicon carbide", "design": {"channel": "GaN", "host": "Ti", "guest": "Ta", "share": 0.4, "nitrogen": 0.1}, "what": "one periodic stack of amorphous Ti₀.₆Ta₀.₄O₁.₈₉N₀.₂₁ and GaN(0001), with two interfaces", "formula": "Ga120Ta14Ti21H18N128O74", "method": "Quenched from the melt with the learned potential PET-MAD, and partly relaxed in r²SCAN with the channel's inner planes held. The barriers use this stack's line-up, HSE06 edges for the channel, and dielectric-dependent PBE0 edges for the vibrating glass. The channel is two mirrored halves, whose backs are capped with hydrogen and face each other across a gap.", "check_against_measurements": {"summary": "Barriers for holes were compared with 18 photoemission values from three groups, mostly of simple oxides on GaN. A change of insulator within one group's values was 0.63 eV off, against 1.03 eV for predicting no change, but among the metal oxides alone it was hardly better than predicting no change. Barriers for electrons failed the same check (1.6 eV off, no better than no change), and oxynitrides, the interface's own dipole and the other properties are unchecked.", "properties": {"barrier for holes": {"bar": "missed, with an error in a change of 0.63 eV, where 0.5 was allowed and predicting no change gives 1.03", "least_change_taken_as_resolved": "0.65 eV"}}, "failed": {"barrier for electrons": "an error in a change of 1.63 eV, against a bar of 0.50 and 1.60 for predicting no change"}}, "known_limit": "Against 12 measured cases on GaN and SiC, ten of this method's conduction edges were within about 0.8 eV, as often high as low. MgO's was about 3 eV too low, and that of an oxide of Al and Ti 1.5 eV too high. So a change in the barrier for electrons between insulators was no better than predicting none.", "caveats": ["By our own rule, a cell is partly crystallised if its cations' strongest Bragg peak is over half a perfect crystal's. Glassy ones have 0.15 to 0.4 of it, and some lie between.", "The hybrid's gaps of these glasses can miss those of real films by about 2 eV either way. Silica's is 9.9 eV against a measured 8.9 (Afanas'ev and Stesmans, 2000), and MgO's barriers on GaN are 2.3 eV for holes and 0.1 for electrons, against a measured 1.2 and 2.8 (Supardan and colleagues, 2019)."], "against_photoemission": "This very pair wasn't compared. In the check's TiO₂ on GaN, the insulator's conduction edge over the channel's valence edge is 0.53 eV above one group's measured value, and the barrier for holes is 0.34 eV above one group's measured value. Nitrogen moves the valence edge, and this design may miss by another amount.", "quench_ps": 13.8, "partly_crystallised": false, "strongest_bragg_peak_of_the_cations": 0.484, "barriers_ev": {"electrons": 0.505, "holes": 0.694}, "r2scan_gap_at_one_k_point_ev": 2.428, "largest_force_left_ev_angstrom": 0.097, "structure_from_learned_potential": {"lattice_angstrom": [[9.567, 5.524, 0.0], [-9.567, 5.524, 0.0], [0.0, 0.0, 46.57]], "sites_fractional": [["Ga", 0.9932, 0.4967, 0.6023], ["Ga", 0.1607, 0.8266, 0.6037], ["Ga", 0.0024, 0.0055, 0.5986], ["Ga", 0.1684, 0.3358, 0.6007], ["Ga", 0.3307, 0.6685, 0.6036], ["Ga", 0.3307, 0.1644, 0.6014], ["Ga", 0.4976, 0.5035, 0.6057], ["Ga", 0.6706, 0.8378, 0.602], ["Ga", 0.4964, 0.0028, 0.6013], ["Ga", 0.662, 0.334, 0.6033], ["Ga", 0.8271, 0.6671, 0.6013], ["Ga", 0.8289, 0.1685, 0.6022], ["N", 0.1627, 0.6617, 0.5887], ["N", 0.3246, 0.9942, 0.5882], ["N", 0.1704, 0.1711, 0.5866], ["N", 0.336, 0.5059, 0.5891], ["N", 0.4999, 0.8353, 0.5901], ["N", 0.497, 0.3369, 0.5901], ["N", 0.6614, 0.6666, 0.5889], ["N", 0.8334, 0.0052, 0.5871], ["N", 0.6635, 0.1691, 0.5881], ["N", 0.8282, 0.4997, 0.5883], ["N", 0.9971, 0.833, 0.5889], ["N", 0.9986, 0.3335, 0.589], ["Ga", 0.1664, 0.6658, 0.5469], ["Ga", 0.3316, 0.9989, 0.5466], ["Ga", 0.1679, 0.1677, 0.5456], ["Ga", 0.3349, 0.5015, 0.5472], ["Ga", 0.4999, 0.8333, 0.5473], ["Ga", 0.5, 0.3347, 0.5475], ["Ga", 0.6653, 0.666, 0.5469], ["Ga", 0.8329, 0.0009, 0.546], ["Ga", 0.6665, 0.1674, 0.5466], ["Ga", 0.8325, 0.4995, 0.5466], ["Ga", 0.0001, 0.8328, 0.5467], ["Ga", 0.9998, 0.3334, 0.5468], ["N", 0.0, 0.5, 0.533], ["N", 0.1667, 0.8333, 0.533], ["N", 0.0, 0.0, 0.533], ["N", 0.1667, 0.3333, 0.533], ["N", 0.3333, 0.6667, 0.533], ["N", 0.3333, 0.1667, 0.533], ["N", 0.5, 0.5, 0.533], ["N", 0.6667, 0.8333, 0.533], ["N", 0.5, 0.0, 0.533], ["N", 0.6667, 0.3333, 0.533], ["N", 0.8333, 0.6667, 0.533], ["N", 0.8333, 0.1667, 0.533], ["Ga", 0.0, 0.5, 0.4909], ["Ga", 0.1667, 0.8333, 0.4909], ["Ga", 0.0, 0.0, 0.4909], ["Ga", 0.1667, 0.3333, 0.4909], ["Ga", 0.3333, 0.6667, 0.4909], ["Ga", 0.3333, 0.1667, 0.4909], ["Ga", 0.5, 0.5, 0.4909], ["Ga", 0.6667, 0.8333, 0.4909], ["Ga", 0.5, 0.0, 0.4909], ["Ga", 0.6667, 0.3333, 0.4909], ["Ga", 0.8333, 0.6667, 0.4909], ["Ga", 0.8333, 0.1667, 0.4909], ["N", 0.1667, 0.6667, 0.4772], ["N", 0.3333, 1.0, 0.4772], ["N", 0.1667, 0.1667, 0.4772], ["N", 0.3333, 0.5, 0.4772], ["N", 0.5, 0.8333, 0.4772], ["N", 0.5, 0.3333, 0.4772], ["N", 0.6667, 0.6667, 0.4772], ["N", 0.8333, 1.0, 0.4772], ["N", 0.6667, 0.1667, 0.4772], ["N", 0.8333, 0.5, 0.4772], ["N", 0.0, 0.8333, 0.4772], ["N", 1.0, 0.3333, 0.4772], ["Ga", 0.1667, 0.6667, 0.4352], ["Ga", 0.3333, 1.0, 0.4352], ["Ga", 0.1667, 0.1667, 0.4352], ["Ga", 0.3333, 0.5, 0.4352], ["Ga", 0.5, 0.8333, 0.4352], ["Ga", 0.5, 0.3333, 0.4352], ["Ga", 0.6667, 0.6667, 0.4352], ["Ga", 0.8333, 1.0, 0.4352], ["Ga", 0.6667, 0.1667, 0.4352], ["Ga", 0.8333, 0.5, 0.4352], ["Ga", 0.0, 0.8333, 0.4352], ["Ga", 1.0, 0.3333, 0.4352], ["N", 0.0, 0.5, 0.4214], ["N", 0.1667, 0.8333, 0.4214], ["N", 0.0, 0.0, 0.4214], ["N", 0.1667, 0.3333, 0.4214], ["N", 0.3333, 0.6667, 0.4214], ["N", 0.3333, 0.1667, 0.4214], ["N", 0.5, 0.5, 0.4214], ["N", 0.6667, 0.8333, 0.4214], ["N", 0.5, 0.0, 0.4214], ["N", 0.6667, 0.3333, 0.4214], ["N", 0.8333, 0.6667, 0.4214], ["N", 0.8333, 0.1667, 0.4214], ["Ga", 0.0, 0.5, 0.3794], ["Ga", 0.1667, 0.8333, 0.3794], ["Ga", 0.0, 0.0, 0.3794], ["Ga", 0.1667, 0.3333, 0.3794], ["Ga", 0.3333, 0.6667, 0.3794], ["Ga", 0.3333, 0.1667, 0.3794], ["Ga", 0.5, 0.5, 0.3794], ["Ga", 0.6667, 0.8333, 0.3794], ["Ga", 0.5, 0.0, 0.3794], ["Ga", 0.6667, 0.3333, 0.3794], ["Ga", 0.8333, 0.6667, 0.3794], ["Ga", 0.8333, 0.1667, 0.3794], ["N", 0.1667, 0.6667, 0.3657], ["N", 0.3333, 1.0, 0.3657], ["N", 0.1667, 0.1667, 0.3657], ["N", 0.3333, 0.5, 0.3657], ["N", 0.5, 0.8333, 0.3657], ["N", 0.5, 0.3333, 0.3657], ["N", 0.6667, 0.6667, 0.3657], ["N", 0.8333, 1.0, 0.3657], ["N", 0.6667, 0.1667, 0.3657], ["N", 0.8333, 0.5, 0.3657], ["N", 0.0, 0.8333, 0.3657], ["N", 1.0, 0.3333, 0.3657], ["H", 0.3333, 1.0, 0.3438], ["H", 0.1667, 0.1667, 0.3438], ["H", 0.3333, 0.5, 0.3438], ["H", 0.5, 0.8333, 0.3438], ["H", 0.6667, 0.6667, 0.3438], ["H", 0.6667, 0.1667, 0.3438], ["H", 0.8333, 0.5, 0.3438], ["H", 0.0, 0.8333, 0.3438], ["H", 1.0, 0.3333, 0.3438], ["Ga", 0.001, 0.5048, 0.0009], ["Ga", 0.1672, 0.8354, 0.0012], ["Ga", 0.9965, 0.9984, 0.9999], ["Ga", 0.1671, 0.3348, 0.0008], ["Ga", 0.3347, 0.6663, 0.9978], ["Ga", 0.332, 0.1685, 0.0007], ["Ga", 0.4982, 0.4975, 0.0006], ["Ga", 0.6644, 0.8285, 0.9976], ["Ga", 0.5009, 0.005, 0.9978], ["Ga", 0.6699, 0.3384, 0.0041], ["Ga", 0.834, 0.6672, 0.9995], ["Ga", 0.8298, 0.1656, 0.0022], ["N", 0.1715, 0.6687, 0.0137], ["N", 0.3347, 0.0024, 0.0133], ["N", 0.1638, 0.1657, 0.0131], ["N", 0.3325, 0.5007, 0.0139], ["N", 0.5014, 0.8372, 0.0112], ["N", 0.4981, 0.3335, 0.0151], ["N", 0.666, 0.6655, 0.0135], ["N", 0.8277, 0.9964, 0.0133], ["N", 0.6643, 0.1667, 0.0146], ["N", 0.8363, 0.5048, 0.0151], ["N", 0.0002, 0.8351, 0.0144], ["N", 0.9992, 0.3348, 0.0144], ["Ga", 0.1681, 0.6669, 0.0555], ["Ga", 0.3341, 0.0003, 0.0554], ["Ga", 0.1661, 0.1662, 0.0555], ["Ga", 0.3333, 0.5006, 0.0556], ["Ga", 0.5006, 0.8341, 0.0544], ["Ga", 0.4992, 0.3336, 0.0564], ["Ga", 0.667, 0.6669, 0.0553], ["Ga", 0.8321, 0.9986, 0.0555], ["Ga", 0.6658, 0.1657, 0.0562], ["Ga", 0.8345, 0.5016, 0.0565], ["Ga", 0.9999, 0.8334, 0.0558], ["Ga", 0.0002, 0.3339, 0.056], ["N", 0.0, 0.5, 0.0695], ["N", 0.1667, 0.8333, 0.0695], ["N", 0.0, 0.0, 0.0695], ["N", 0.1667, 0.3333, 0.0695], ["N", 0.3333, 0.6667, 0.0695], ["N", 0.3333, 0.1667, 0.0695], ["N", 0.5, 0.5, 0.0695], ["N", 0.6667, 0.8333, 0.0695], ["N", 0.5, 0.0, 0.0695], ["N", 0.6667, 0.3333, 0.0695], ["N", 0.8333, 0.6667, 0.0695], ["N", 0.8333, 0.1667, 0.0695], ["Ga", 0.0, 0.5, 0.1115], ["Ga", 0.1667, 0.8333, 0.1115], ["Ga", 0.0, 0.0, 0.1115], ["Ga", 0.1667, 0.3333, 0.1115], ["Ga", 0.3333, 0.6667, 0.1115], ["Ga", 0.3333, 0.1667, 0.1115], ["Ga", 0.5, 0.5, 0.1115], ["Ga", 0.6667, 0.8333, 0.1115], ["Ga", 0.5, 0.0, 0.1115], ["Ga", 0.6667, 0.3333, 0.1115], ["Ga", 0.8333, 0.6667, 0.1115], ["Ga", 0.8333, 0.1667, 0.1115], ["N", 0.1667, 0.6667, 0.1253], ["N", 0.3333, 1.0, 0.1253], ["N", 0.1667, 0.1667, 0.1253], ["N", 0.3333, 0.5, 0.1253], ["N", 0.5, 0.8333, 0.1253], ["N", 0.5, 0.3333, 0.1253], ["N", 0.6667, 0.6667, 0.1253], ["N", 0.8333, 1.0, 0.1253], ["N", 0.6667, 0.1667, 0.1253], ["N", 0.8333, 0.5, 0.1253], ["N", 0.0, 0.8333, 0.1253], ["N", 1.0, 0.3333, 0.1253], ["Ga", 0.1667, 0.6667, 0.1673], ["Ga", 0.3333, 1.0, 0.1673], ["Ga", 0.1667, 0.1667, 0.1673], ["Ga", 0.3333, 0.5, 0.1673], ["Ga", 0.5, 0.8333, 0.1673], ["Ga", 0.5, 0.3333, 0.1673], ["Ga", 0.6667, 0.6667, 0.1673], ["Ga", 0.8333, 1.0, 0.1673], ["Ga", 0.6667, 0.1667, 0.1673], ["Ga", 0.8333, 0.5, 0.1673], ["Ga", 0.0, 0.8333, 0.1673], ["Ga", 1.0, 0.3333, 0.1673], ["N", 0.0, 0.5, 0.1811], ["N", 0.1667, 0.8333, 0.1811], ["N", 0.0, 0.0, 0.1811], ["N", 0.1667, 0.3333, 0.1811], ["N", 0.3333, 0.6667, 0.1811], ["N", 0.3333, 0.1667, 0.1811], ["N", 0.5, 0.5, 0.1811], ["N", 0.6667, 0.8333, 0.1811], ["N", 0.5, 0.0, 0.1811], ["N", 0.6667, 0.3333, 0.1811], ["N", 0.8333, 0.6667, 0.1811], ["N", 0.8333, 0.1667, 0.1811], ["Ga", 0.0, 0.5, 0.2231], ["Ga", 0.1667, 0.8333, 0.2231], ["Ga", 0.0, 0.0, 0.2231], ["Ga", 0.1667, 0.3333, 0.2231], ["Ga", 0.3333, 0.6667, 0.2231], ["Ga", 0.3333, 0.1667, 0.2231], ["Ga", 0.5, 0.5, 0.2231], ["Ga", 0.6667, 0.8333, 0.2231], ["Ga", 0.5, 0.0, 0.2231], ["Ga", 0.6667, 0.3333, 0.2231], ["Ga", 0.8333, 0.6667, 0.2231], ["Ga", 0.8333, 0.1667, 0.2231], ["N", 0.1667, 0.6667, 0.2368], ["N", 0.3333, 1.0, 0.2368], ["N", 0.1667, 0.1667, 0.2368], ["N", 0.3333, 0.5, 0.2368], ["N", 0.5, 0.8333, 0.2368], ["N", 0.5, 0.3333, 0.2368], ["N", 0.6667, 0.6667, 0.2368], ["N", 0.8333, 1.0, 0.2368], ["N", 0.6667, 0.1667, 0.2368], ["N", 0.8333, 0.5, 0.2368], ["N", 0.0, 0.8333, 0.2368], ["N", 1.0, 0.3333, 0.2368], ["H", 0.3333, 1.0, 0.2587], ["H", 0.1667, 0.1667, 0.2587], ["H", 0.3333, 0.5, 0.2587], ["H", 0.5, 0.8333, 0.2587], ["H", 0.6667, 0.6667, 0.2587], ["H", 0.6667, 0.1667, 0.2587], ["H", 0.8333, 0.5, 0.2587], ["H", 0.0, 0.8333, 0.2587], ["H", 1.0, 0.3333, 0.2587], ["O", 0.766, 0.9715, 0.6957], ["O", 0.9171, 0.3378, 0.6927], ["O", 0.5753, 0.9069, 0.7301], ["Ti", 0.6987, 0.3506, 0.787], ["O", 0.7329, 0.7174, 0.694], ["Ti", 0.0415, 0.0566, 0.8331], ["O", 0.5084, 0.8448, 0.8939], ["O", 0.1609, 0.8188, 0.962], ["Ta", 0.518, 0.2136, 0.9446], ["O", 0.2022, 0.5658, 0.6904], ["O", 0.2407, 0.7324, 0.764], ["O", 0.1228, 0.5433, 0.868], ["Ta", 0.991, 0.34, 0.9467], ["O", 0.6631, 0.3496, 0.9645], ["Ta", 0.4296, 0.0982, 0.6708], ["O", 0.1291, 0.5038, 0.8032], ["Ta", 0.4523, 0.3236, 0.8237], ["O", 0.3818, 0.5752, 0.9], ["Ti", 0.4665, 0.5681, 0.8653], ["O", 0.5468, 0.4474, 0.705], ["Ti", 0.3249, 0.9175, 0.7747], ["N", 0.124, 0.775, 0.8118], ["O", 0.4518, 0.0318, 0.7487], ["O", 0.6473, 0.3184, 0.6432], ["O", 0.3197, 0.1542, 0.6414], ["O", 0.9854, 0.8164, 0.9127], ["O", 0.3611, 0.3336, 0.7469], ["Ti", 0.0234, 0.9219, 0.764], ["O", 0.4797, 0.676, 0.6924], ["O", 0.5149, 0.0528, 0.9582], ["O", 0.8223, 0.6607, 0.8672], ["O", 0.9434, 0.337, 0.8465], ["O", 0.3337, 0.9193, 0.6868], ["Ti", 0.9464, 0.6237, 0.659], ["Ta", 0.1631, 0.4404, 0.8364], ["Ta", 0.5583, 0.4808, 0.7465], ["O", 0.293, 0.8518, 0.8644], ["O", 0.2066, 0.9818, 0.7702], ["O", 0.9588, 0.9789, 0.9609], ["Ta", 0.3085, 0.7169, 0.8858], ["O", 0.204, 0.3469, 0.6394], ["Ti", 0.0669, 0.4288, 0.7139], ["O", 0.8507, 0.8999, 0.7418], ["O", 0.5662, 0.6507, 0.7471], ["O", 0.3411, 0.6241, 0.8494], ["Ti", 0.627, 0.7884, 0.7177], ["Ti", 0.2288, 0.7425, 0.6719], ["O", 0.2946, 0.1432, 0.8263], ["Ta", 0.7447, 0.2256, 0.8392], ["O", 0.868, 0.4997, 0.7943], ["Ti", 0.1893, 0.2014, 0.6616], ["O", 0.375, 0.6657, 0.959], ["N", 0.6099, 0.169, 0.6917], ["Ta", 0.0665, 0.6345, 0.7852], ["Ta", 0.9264, 0.0799, 0.7241], ["O", 0.937, 0.4686, 0.6416], ["N", 0.0015, 0.5094, 0.9595], ["Ti", 0.8463, 0.8311, 0.9408], ["O", 0.4846, 0.4948, 0.961], ["O", 0.0981, 0.2437, 0.8335], ["Ta", 0.8591, 0.0299, 0.6592], ["Ti", 0.9177, 0.6026, 0.7252], ["O", 0.5667, 0.2993, 0.9076], ["Ti", 0.9428, 0.4378, 0.8827], ["O", 0.9995, 0.51, 0.7406], ["Ti", 0.7745, 0.2911, 0.6649], ["N", 0.5452, 0.4016, 0.7879], ["O", 0.8042, 0.5147, 0.6881], ["O", 0.9934, 0.7365, 0.7554], ["O", 0.6705, 0.2765, 0.7515], ["O", 0.3496, 0.4279, 0.8338], ["O", 0.6116, 0.7361, 0.856], ["O", 0.0252, 0.0531, 0.6371], ["O", 0.837, 0.1896, 0.9626], ["O", 0.3964, 0.9711, 0.8108], ["Ta", 0.0197, 0.684, 0.9398], ["O", 0.5045, 0.5294, 0.6466], ["O", 0.3556, 0.1899, 0.9608], ["O", 0.0923, 0.9442, 0.8559], ["O", 0.6634, 0.7877, 0.9568], ["O", 0.5922, 0.2635, 0.8266], ["O", 0.5507, 0.4442, 0.8588], ["O", 0.6195, 0.5847, 0.9091], ["O", 0.7491, 0.5352, 0.7441], ["O", 0.3254, 0.6688, 0.6441], ["O", 0.8106, 0.6471, 0.6414], ["O", 0.0554, 0.6911, 0.6945], ["O", 0.3046, 0.1576, 0.6932], ["O", 0.8767, 0.5287, 0.9074], ["Ti", 0.92, 0.8387, 0.8773], ["Ti", 0.6587, 0.5602, 0.676], ["N", 0.8152, 0.1663, 0.6437], ["O", 0.6875, 0.0561, 0.8569], ["O", 0.989, 0.9769, 0.7982], ["O", 0.8789, 0.9666, 0.8532], ["N", 0.1268, 0.7607, 0.6424], ["Ti", 0.3554, 0.5445, 0.6695], ["Ta", 0.626, 0.1095, 0.7303], ["Ta", 0.691, 0.4887, 0.8904], ["O", 0.7598, 0.3675, 0.8674], ["O", 0.1798, 0.6923, 0.9136], ["O", 0.2733, 0.3689, 0.6892], ["O", 0.7941, 0.8791, 0.9024], ["N", 0.8639, 0.6862, 0.9593], ["N", 0.0287, 0.1227, 0.6869], ["Ti", 0.6767, 0.8983, 0.8758], ["O", 0.0895, 0.2936, 0.7314], ["O", 0.9631, 0.3203, 0.9063], ["O", 0.7316, 0.8673, 0.6395], ["O", 0.4728, 0.0244, 0.6393], ["Ti", 0.4913, 0.6279, 0.9398], ["Ti", 0.2396, 0.2414, 0.7203], ["Ti", 0.2466, 0.9279, 0.8343], ["O", 0.1445, 0.3356, 0.961], ["O", 0.8115, 0.1456, 0.7398], ["O", 0.0967, 0.0789, 0.7394], ["O", 0.7584, 0.2181, 0.8002]]}, "structure_after_r2scan": {"lattice_angstrom": [[9.567, 5.524, 0.0], [-9.567, 5.524, 0.0], [0.0, 0.0, 46.57]], "sites_fractional": [["Ga", 0.9929, 0.4944, 0.6024], ["Ga", 0.1589, 0.8237, 0.6044], ["Ga", 0.0, 0.0012, 0.5999], ["Ga", 0.1659, 0.3329, 0.6004], ["Ga", 0.3313, 0.6659, 0.6035], ["Ga", 0.3308, 0.1623, 0.6025], ["Ga", 0.4994, 0.5024, 0.6046], ["Ga", 0.6681, 0.8348, 0.6015], ["Ga", 0.4954, 0.001, 0.6019], ["Ga", 0.6649, 0.3319, 0.6029], ["Ga", 0.8259, 0.665, 0.6012], ["Ga", 0.8285, 0.1624, 0.6031], ["N", 0.1631, 0.6602, 0.5891], ["N", 0.3237, 0.9927, 0.5888], ["N", 0.1685, 0.1668, 0.5875], ["N", 0.3349, 0.5024, 0.5891], ["N", 0.4984, 0.8338, 0.5899], ["N", 0.4975, 0.3338, 0.5903], ["N", 0.6615, 0.6653, 0.5882], ["N", 0.8332, 0.0012, 0.5873], ["N", 0.6639, 0.1654, 0.5884], ["N", 0.8292, 0.4991, 0.5882], ["N", 0.9968, 0.8307, 0.5891], ["N", 0.996, 0.3302, 0.589], ["Ga", 0.1664, 0.6659, 0.5472], ["Ga", 0.3314, 0.9987, 0.547], ["Ga", 0.1675, 0.1668, 0.5462], ["Ga", 0.3346, 0.5012, 0.5471], ["Ga", 0.4997, 0.8334, 0.5473], ["Ga", 0.4999, 0.334, 0.5476], ["Ga", 0.6657, 0.6661, 0.5466], ["Ga", 0.8333, 0.0007, 0.5462], ["Ga", 0.6666, 0.1666, 0.5468], ["Ga", 0.8327, 0.4996, 0.5466], ["Ga", 0.0002, 0.8328, 0.5469], ["Ga", 0.999, 0.3328, 0.5469], ["N", 0.0, 0.5, 0.533], ["N", 0.1667, 0.8333, 0.533], ["N", 0.0, 0.0, 0.533], ["N", 0.1667, 0.3333, 0.533], ["N", 0.3333, 0.6667, 0.533], ["N", 0.3333, 0.1667, 0.533], ["N", 0.5, 0.5, 0.533], ["N", 0.6667, 0.8333, 0.533], ["N", 0.5, 0.0, 0.533], ["N", 0.6667, 0.3333, 0.533], ["N", 0.8333, 0.6667, 0.533], ["N", 0.8333, 0.1667, 0.533], ["Ga", 0.0, 0.5, 0.4909], ["Ga", 0.1667, 0.8333, 0.4909], ["Ga", 0.0, 0.0, 0.4909], ["Ga", 0.1667, 0.3333, 0.4909], ["Ga", 0.3333, 0.6667, 0.4909], ["Ga", 0.3333, 0.1667, 0.4909], ["Ga", 0.5, 0.5, 0.4909], ["Ga", 0.6667, 0.8333, 0.4909], ["Ga", 0.5, 0.0, 0.4909], ["Ga", 0.6667, 0.3333, 0.4909], ["Ga", 0.8333, 0.6667, 0.4909], ["Ga", 0.8333, 0.1667, 0.4909], ["N", 0.1667, 0.6667, 0.4772], ["N", 0.3333, 1.0, 0.4772], ["N", 0.1667, 0.1667, 0.4772], ["N", 0.3333, 0.5, 0.4772], ["N", 0.5, 0.8333, 0.4772], ["N", 0.5, 0.3333, 0.4772], ["N", 0.6667, 0.6667, 0.4772], ["N", 0.8333, 1.0, 0.4772], ["N", 0.6667, 0.1667, 0.4772], ["N", 0.8333, 0.5, 0.4772], ["N", 0.0, 0.8333, 0.4772], ["N", 1.0, 0.3333, 0.4772], ["Ga", 0.1667, 0.6667, 0.4352], ["Ga", 0.3333, 1.0, 0.4352], ["Ga", 0.1667, 0.1667, 0.4352], ["Ga", 0.3333, 0.5, 0.4352], ["Ga", 0.5, 0.8333, 0.4352], ["Ga", 0.5, 0.3333, 0.4352], ["Ga", 0.6667, 0.6667, 0.4352], ["Ga", 0.8333, 1.0, 0.4352], ["Ga", 0.6667, 0.1667, 0.4352], ["Ga", 0.8333, 0.5, 0.4352], ["Ga", 0.0, 0.8333, 0.4352], ["Ga", 1.0, 0.3333, 0.4352], ["N", 0.0, 0.5, 0.4214], ["N", 0.1667, 0.8333, 0.4214], ["N", 0.0, 0.0, 0.4214], ["N", 0.1667, 0.3333, 0.4214], ["N", 0.3333, 0.6667, 0.4214], ["N", 0.3333, 0.1667, 0.4214], ["N", 0.5, 0.5, 0.4214], ["N", 0.6667, 0.8333, 0.4214], ["N", 0.5, 0.0, 0.4214], ["N", 0.6667, 0.3333, 0.4214], ["N", 0.8333, 0.6667, 0.4214], ["N", 0.8333, 0.1667, 0.4214], ["Ga", 0.0, 0.5, 0.3794], ["Ga", 0.1667, 0.8333, 0.3794], ["Ga", 0.0, 0.0, 0.3794], ["Ga", 0.1667, 0.3333, 0.3794], ["Ga", 0.3333, 0.6667, 0.3794], ["Ga", 0.3333, 0.1667, 0.3794], ["Ga", 0.5, 0.5, 0.3794], ["Ga", 0.6667, 0.8333, 0.3794], ["Ga", 0.5, 0.0, 0.3794], ["Ga", 0.6667, 0.3333, 0.3794], ["Ga", 0.8333, 0.6667, 0.3794], ["Ga", 0.8333, 0.1667, 0.3794], ["N", 0.1667, 0.6667, 0.3657], ["N", 0.3333, 1.0, 0.3657], ["N", 0.1667, 0.1667, 0.3657], ["N", 0.3333, 0.5, 0.3657], ["N", 0.5, 0.8333, 0.3657], ["N", 0.5, 0.3333, 0.3657], ["N", 0.6667, 0.6667, 0.3657], ["N", 0.8333, 1.0, 0.3657], ["N", 0.6667, 0.1667, 0.3657], ["N", 0.8333, 0.5, 0.3657], ["N", 0.0, 0.8333, 0.3657], ["N", 1.0, 0.3333, 0.3657], ["H", 0.3333, 1.0, 0.3438], ["H", 0.1667, 0.1667, 0.3438], ["H", 0.3333, 0.5, 0.3438], ["H", 0.5, 0.8333, 0.3438], ["H", 0.6667, 0.6667, 0.3438], ["H", 0.6667, 0.1667, 0.3438], ["H", 0.8333, 0.5, 0.3438], ["H", 0.0, 0.8333, 0.3438], ["H", 1.0, 0.3333, 0.3438], ["Ga", 0.0049, 0.506, 0.0004], ["Ga", 0.1701, 0.8356, 0.0016], ["Ga", 1.0, 0.9992, 0.9999], ["Ga", 0.17, 0.3353, 0.0007], ["Ga", 0.3388, 0.6677, 0.9981], ["Ga", 0.3359, 0.1695, 0.0004], ["Ga", 0.5017, 0.499, 0.0001], ["Ga", 0.6686, 0.8294, 0.9973], ["Ga", 0.504, 0.0052, 0.9981], ["Ga", 0.6721, 0.3386, 0.004], ["Ga", 0.8382, 0.6682, 0.9985], ["Ga", 0.8325, 0.1668, 0.0022], ["N", 0.1748, 0.6693, 0.0138], ["N", 0.3377, 0.0031, 0.0134], ["N", 0.1675, 0.1666, 0.013], ["N", 0.3358, 0.5012, 0.0138], ["N", 0.5056, 0.8381, 0.0115], ["N", 0.501, 0.3349, 0.015], ["N", 0.67, 0.6665, 0.0132], ["N", 0.8313, 0.9977, 0.0132], ["N", 0.6672, 0.1675, 0.0148], ["N", 0.8395, 0.5055, 0.0147], ["N", 0.003, 0.8357, 0.0143], ["N", 0.0023, 0.3358, 0.0143], ["Ga", 0.1683, 0.6667, 0.0556], ["Ga", 0.3344, 0.0006, 0.0555], ["Ga", 0.1666, 0.1664, 0.0555], ["Ga", 0.3338, 0.5006, 0.0555], ["Ga", 0.5012, 0.8343, 0.0545], ["Ga", 0.4995, 0.3339, 0.0563], ["Ga", 0.6675, 0.6669, 0.0551], ["Ga", 0.8324, 0.9986, 0.0554], ["Ga", 0.666, 0.1658, 0.0562], ["Ga", 0.835, 0.502, 0.0562], ["Ga", 0.9999, 0.8333, 0.0557], ["Ga", 0.0005, 0.3342, 0.0559], ["N", 0.0, 0.5, 0.0695], ["N", 0.1667, 0.8333, 0.0695], ["N", 0.0, 0.0, 0.0695], ["N", 0.1667, 0.3333, 0.0695], ["N", 0.3333, 0.6667, 0.0695], ["N", 0.3333, 0.1667, 0.0695], ["N", 0.5, 0.5, 0.0695], ["N", 0.6667, 0.8333, 0.0695], ["N", 0.5, 0.0, 0.0695], ["N", 0.6667, 0.3333, 0.0695], ["N", 0.8333, 0.6667, 0.0695], ["N", 0.8333, 0.1667, 0.0695], ["Ga", 0.0, 0.5, 0.1115], ["Ga", 0.1667, 0.8333, 0.1115], ["Ga", 0.0, 0.0, 0.1115], ["Ga", 0.1667, 0.3333, 0.1115], ["Ga", 0.3333, 0.6667, 0.1115], ["Ga", 0.3333, 0.1667, 0.1115], ["Ga", 0.5, 0.5, 0.1115], ["Ga", 0.6667, 0.8333, 0.1115], ["Ga", 0.5, 0.0, 0.1115], ["Ga", 0.6667, 0.3333, 0.1115], ["Ga", 0.8333, 0.6667, 0.1115], ["Ga", 0.8333, 0.1667, 0.1115], ["N", 0.1667, 0.6667, 0.1253], ["N", 0.3333, 1.0, 0.1253], ["N", 0.1667, 0.1667, 0.1253], ["N", 0.3333, 0.5, 0.1253], ["N", 0.5, 0.8333, 0.1253], ["N", 0.5, 0.3333, 0.1253], ["N", 0.6667, 0.6667, 0.1253], ["N", 0.8333, 1.0, 0.1253], ["N", 0.6667, 0.1667, 0.1253], ["N", 0.8333, 0.5, 0.1253], ["N", 0.0, 0.8333, 0.1253], ["N", 1.0, 0.3333, 0.1253], ["Ga", 0.1667, 0.6667, 0.1673], ["Ga", 0.3333, 1.0, 0.1673], ["Ga", 0.1667, 0.1667, 0.1673], ["Ga", 0.3333, 0.5, 0.1673], ["Ga", 0.5, 0.8333, 0.1673], ["Ga", 0.5, 0.3333, 0.1673], ["Ga", 0.6667, 0.6667, 0.1673], ["Ga", 0.8333, 1.0, 0.1673], ["Ga", 0.6667, 0.1667, 0.1673], ["Ga", 0.8333, 0.5, 0.1673], ["Ga", 0.0, 0.8333, 0.1673], ["Ga", 1.0, 0.3333, 0.1673], ["N", 0.0, 0.5, 0.1811], ["N", 0.1667, 0.8333, 0.1811], ["N", 0.0, 0.0, 0.1811], ["N", 0.1667, 0.3333, 0.1811], ["N", 0.3333, 0.6667, 0.1811], ["N", 0.3333, 0.1667, 0.1811], ["N", 0.5, 0.5, 0.1811], ["N", 0.6667, 0.8333, 0.1811], ["N", 0.5, 0.0, 0.1811], ["N", 0.6667, 0.3333, 0.1811], ["N", 0.8333, 0.6667, 0.1811], ["N", 0.8333, 0.1667, 0.1811], ["Ga", 0.0, 0.5, 0.2231], ["Ga", 0.1667, 0.8333, 0.2231], ["Ga", 0.0, 0.0, 0.2231], ["Ga", 0.1667, 0.3333, 0.2231], ["Ga", 0.3333, 0.6667, 0.2231], ["Ga", 0.3333, 0.1667, 0.2231], ["Ga", 0.5, 0.5, 0.2231], ["Ga", 0.6667, 0.8333, 0.2231], ["Ga", 0.5, 0.0, 0.2231], ["Ga", 0.6667, 0.3333, 0.2231], ["Ga", 0.8333, 0.6667, 0.2231], ["Ga", 0.8333, 0.1667, 0.2231], ["N", 0.1667, 0.6667, 0.2368], ["N", 0.3333, 1.0, 0.2368], ["N", 0.1667, 0.1667, 0.2368], ["N", 0.3333, 0.5, 0.2368], ["N", 0.5, 0.8333, 0.2368], ["N", 0.5, 0.3333, 0.2368], ["N", 0.6667, 0.6667, 0.2368], ["N", 0.8333, 1.0, 0.2368], ["N", 0.6667, 0.1667, 0.2368], ["N", 0.8333, 0.5, 0.2368], ["N", 0.0, 0.8333, 0.2368], ["N", 1.0, 0.3333, 0.2368], ["H", 0.3333, 1.0, 0.2587], ["H", 0.1667, 0.1667, 0.2587], ["H", 0.3333, 0.5, 0.2587], ["H", 0.5, 0.8333, 0.2587], ["H", 0.6667, 0.6667, 0.2587], ["H", 0.6667, 0.1667, 0.2587], ["H", 0.8333, 0.5, 0.2587], ["H", 0.0, 0.8333, 0.2587], ["H", 1.0, 0.3333, 0.2587], ["O", 0.7642, 0.0245, 0.6982], ["O", 0.9084, 0.3542, 0.6931], ["O", 0.5847, 0.9074, 0.7358], ["Ti", 0.7049, 0.3612, 0.7844], ["O", 0.7842, 0.8099, 0.6888], ["Ti", 0.0645, 0.0596, 0.8339], ["O", 0.528, 0.8544, 0.8928], ["O", 0.1656, 0.8172, 0.9626], ["Ta", 0.5228, 0.2087, 0.9442], ["O", 0.2364, 0.5711, 0.6919], ["O", 0.2327, 0.7211, 0.7605], ["O", 0.1406, 0.539, 0.8707], ["Ta", 0.9954, 0.3389, 0.9464], ["O", 0.6649, 0.3443, 0.9647], ["Ta", 0.4179, 0.0831, 0.6724], ["O", 0.1563, 0.4974, 0.804], ["Ta", 0.4621, 0.3215, 0.823], ["O", 0.3921, 0.5835, 0.9019], ["Ti", 0.489, 0.5699, 0.8677], ["O", 0.5793, 0.4938, 0.7037], ["Ti", 0.314, 0.9074, 0.7701], ["N", 0.1337, 0.7621, 0.8102], ["O", 0.43, 0.0084, 0.7413], ["O", 0.6654, 0.3171, 0.6423], ["O", 0.3179, 0.1521, 0.6429], ["O", 0.9989, 0.8202, 0.9131], ["O", 0.374, 0.3514, 0.7434], ["Ti", 0.0219, 0.9451, 0.7627], ["O", 0.5237, 0.6799, 0.6901], ["O", 0.5193, 0.0492, 0.9586], ["O", 0.836, 0.6607, 0.8674], ["O", 0.9588, 0.3453, 0.8456], ["O", 0.3314, 0.902, 0.6875], ["Ti", 0.9481, 0.6215, 0.6592], ["Ta", 0.1844, 0.4403, 0.8394], ["Ta", 0.5691, 0.4904, 0.7446], ["O", 0.3125, 0.8488, 0.8607], ["O", 0.194, 0.973, 0.7668], ["O", 0.9667, 0.9808, 0.9609], ["Ta", 0.3274, 0.7234, 0.8856], ["O", 0.1873, 0.3345, 0.6393], ["Ti", 0.0674, 0.4637, 0.7121], ["O", 0.8489, 0.9367, 0.7416], ["O", 0.6064, 0.6714, 0.7479], ["O", 0.3587, 0.6248, 0.8511], ["Ti", 0.6709, 0.8235, 0.722], ["Ti", 0.2325, 0.7304, 0.671], ["O", 0.2975, 0.1428, 0.8249], ["Ta", 0.76, 0.2305, 0.8366], ["O", 0.8846, 0.5065, 0.7943], ["Ti", 0.18, 0.1951, 0.6606], ["O", 0.3835, 0.669, 0.9596], ["N", 0.6011, 0.1643, 0.6914], ["Ta", 0.0823, 0.6072, 0.7867], ["Ta", 0.9365, 0.1274, 0.7248], ["O", 0.9423, 0.4699, 0.6417], ["N", 0.0103, 0.5108, 0.9591], ["Ti", 0.8556, 0.8334, 0.9404], ["O", 0.4933, 0.4979, 0.9605], ["O", 0.1155, 0.2442, 0.8399], ["Ta", 0.847, 0.0018, 0.6626], ["Ti", 0.9122, 0.6127, 0.7263], ["O", 0.5804, 0.3011, 0.9077], ["Ti", 0.9537, 0.4351, 0.882], ["O", 0.0018, 0.522, 0.7438], ["Ti", 0.7684, 0.2671, 0.6642], ["N", 0.5484, 0.409, 0.7877], ["O", 0.8214, 0.5932, 0.6909], ["O", 0.9646, 0.7671, 0.7452], ["O", 0.6279, 0.2429, 0.7546], ["O", 0.3647, 0.4269, 0.8372], ["O", 0.6265, 0.7365, 0.8555], ["O", 0.0134, 0.0323, 0.6393], ["O", 0.8406, 0.1923, 0.9627], ["O", 0.3981, 0.975, 0.8048], ["Ta", 0.0313, 0.6867, 0.9387], ["O", 0.5119, 0.5377, 0.6448], ["O", 0.363, 0.1894, 0.9607], ["O", 0.1055, 0.9351, 0.8547], ["O", 0.6728, 0.7901, 0.9569], ["O", 0.6033, 0.2657, 0.8244], ["O", 0.5695, 0.4444, 0.8576], ["O", 0.6157, 0.5776, 0.9052], ["O", 0.7475, 0.5009, 0.7475], ["O", 0.3301, 0.6665, 0.644], ["O", 0.8085, 0.6497, 0.6412], ["O", 0.0616, 0.6443, 0.6939], ["O", 0.2953, 0.1392, 0.6961], ["O", 0.8893, 0.5275, 0.9068], ["Ti", 0.935, 0.8384, 0.8768], ["Ti", 0.6755, 0.6302, 0.6743], ["N", 0.8155, 0.1464, 0.6443], ["O", 0.7064, 0.0584, 0.8534], ["O", 0.9953, 0.9847, 0.7992], ["O", 0.8999, 0.9696, 0.8546], ["N", 0.1231, 0.7626, 0.6438], ["Ti", 0.376, 0.5499, 0.6703], ["Ta", 0.62, 0.1014, 0.7299], ["Ta", 0.7017, 0.4844, 0.8892], ["O", 0.7705, 0.3674, 0.8663], ["O", 0.1961, 0.7089, 0.9126], ["O", 0.2955, 0.3654, 0.6864], ["O", 0.8023, 0.8743, 0.902], ["N", 0.8697, 0.6846, 0.9583], ["N", 0.03, 0.1273, 0.6883], ["Ti", 0.6946, 0.9025, 0.8741], ["O", 0.0998, 0.3292, 0.7272], ["O", 0.9681, 0.3156, 0.9061], ["O", 0.7126, 0.8527, 0.6397], ["O", 0.4693, 0.0203, 0.6401], ["Ti", 0.4985, 0.6325, 0.9398], ["Ti", 0.2434, 0.2455, 0.7186], ["Ti", 0.255, 0.9177, 0.831], ["O", 0.1475, 0.3337, 0.9611], ["O", 0.8142, 0.1772, 0.7425], ["O", 0.0954, 0.1196, 0.7446], ["O", 0.7807, 0.2357, 0.7981]]}, "definitions": "The barrier for holes is the channel's valence edge less the insulator's, and that for electrons is the insulator's conduction edge less the channel's. By our own rule, the glass's valence edge passes over one filled level for every 20 anions, which in oxides usually puts it 0.2 to 0.7 eV under the highest, and with nitrogen can put it further. Its conduction edge passes over up to as many empty levels that are spread over fewer than ten atoms.", "run_times": ["r²SCAN and HSE06 on the channel's crystal (4 atoms): 11 s on 16 vCPUs (Intel Xeon).", "melt, quench and vibrations of the glass with PET-MAD, 6 runs (102 atoms): 1,533 to 1,703 s each on 4 vCPUs (AMD EPYC).", "r²SCAN relaxation of the glass in the DFT code, 6 runs (102 atoms): 271 to 496 s each on 16 vCPUs (AMD EPYC, Intel Xeon).", "levels of the glass in the DFT code, once with HSE06 and twice with dielectric-dependent PBE0, 6 runs (102 atoms): 257 to 975 s each on 16 vCPUs (AMD EPYC, Intel Xeon).", "melt and quench of the insulator on the channel with PET-MAD, 10 runs (285 atoms): 601 to 1,487 s each on 16 vCPUs (AMD EPYC, Intel Xeon).", "r²SCAN relaxation of the stack in the DFT code, 10 runs (375 atoms): 484 to 1,054 s each on 16 vCPUs (AMD EPYC, Intel Xeon)."]}